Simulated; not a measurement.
{"formula": "V2Cr6Mn", "space_group": "C2/m", "property": "plasma frequency and Fermi velocity", "method": {"name": "r²SCAN", "program": "The DFT code and BoltzTraP2 26.3.1", "known_error": "In our tests on 28 metals, its plasma frequencies missed the measured ones by 13% in the median and were mostly too high, most of all in the magnets Fe and FeSn, at 1.7 and 2.6 times the measured."}, "notes": ["BoltzTraP2 interpolated the bands from 13545 irreducible k-points. The sums over the Fermi surface are at 300 K, without spin–orbit coupling. The plasma frequency is Drude's, unscreened. All electrons are taken to have one mean free path λ, which isn't calculated. Correlations that make electrons heavier are left out.", "These are the figures of the magnetic order that is given, and can change much with that order.", "The remaining notes are on the crystal's structure and ground state.", "r²SCAN puts the magnetic metals Cr, Fe and Co too low in energy beside many of their compounds, so one that has been made can seem unstable, most of all where that element is among its competing phases.", "r²SCAN can give a metal moments that are too large, or that the real one lacks, and can choose the wrong order."], "values": {"plasma_frequency_eV": 3.41, "rms_fermi_velocity_1e5_m_per_s": 3.65, "resistivity_times_mean_free_path_1e-16_ohm_m2": 17.4, "lowest_plasma_frequency_eV": 2.97, "highest_plasma_frequency_eV": 4.04, "resistivity_times_mean_free_path_along_best_axis_1e-16_ohm_m2": 11.3, "resistivity_times_mean_free_path_along_worst_axis_1e-16_ohm_m2": 24.7}, "structure": {"cell": {"a": 9.385, "b": 2.958, "c": 8.898, "beta": 108.58}, "sites": [["V", "4i", 0.3354, 0, 0.7786], ["Cr", "4i", 0.0006, 0, 0.6665], ["Cr", "4i", 0.3301, 0, 0.112], ["Cr", "4i", 0.3336, 0, 0.4446], ["Mn", "2a", 0, 0, 0]], "relaxed_in": "r²SCAN", "starting_structure": "a calculated one from the Alexandria database"}, "ground_state": {"method": "r²SCAN", "program": "dft", "energy_above_hull_meV_per_atom": 25, "magnetic_order": "antiferromagnetic"}, "notes_on_the_results": {"notes": ["The plasma frequency is 4.04 eV along b, 3.10 at 12° from the normal to the ab plane and 2.97 at 12° from a, with a root mean square of 3.41. On their own k-mesh, these sums have 0.43 states per eV and atom at the Fermi level.", "The resistivity times λ is 11.3 × 10⁻¹⁶ Ω m² along b, 23.1 at 3° from the normal to the ab plane and 24.7 at 3° from a, with a harmonic mean of 17.4."]}, "run_times": {"this_property": ["r²SCAN single point with band energies, 62 runs (18 atoms, 420 k-points, spin-polarised): from 51 s (bands at 95 k-points) to 2.3 min (bands at 320 k-points) on 16 vCPUs, summing to 87 min.", "BoltzTraP2, band interpolation and Boltzmann transport, 4 runs (18 atoms): from 7 s (22 bands, 95 irreducible k-points) to 18 s (24 bands, 1,776 irreducible k-points) on 4 vCPUs (AMD EPYC), summing to 43 s.", "BoltzTraP2, band interpolation and Boltzmann transport, 2 runs (18 atoms, 24 bands): 1.8 min (4,914 irreducible k-points) and 14 min (13,545 irreducible k-points) on 32 vCPUs (AMD EPYC).", "Together these used 31 vCPU-hours."]}}